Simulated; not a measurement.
{"formula": "Tl2AgMnCl5", "space_group": "Cmc2_1", "property": "altermagnetism and spin splitting", "method": {"name": "r²SCAN+U+rVV10 (U = 1.7 eV on Mn)", "program": "dft", "known_error": "Its classing of a given order agreed with a second analysis for all 137 antiferromagnets in our tests, so it is as sure as the calculated order and structure."}, "notes": ["The values leave out spin–orbit coupling.", "The remaining notes are on the crystal's structure and ground state.", "In our tests on five chlorides and bromides, the gap in r²SCAN with a U was up to 1.5 eV too narrow.", "With spin–orbit coupling a gap in r²SCAN+U+rVV10 is usually too narrow, so it needn't be nearer the real one than the gap without.", "r²SCAN+U+rVV10 can choose the wrong magnetic order, or give one to a crystal that really has none."], "caution": "Some of these results are doubtful; see the notes after them.", "structure": {"cell": {"a": 3.89, "b": 17.636, "c": 13.372}, "sites": [["Tl", "4a", 0, 0.1082, 0], ["Tl", "4a", 0, 0.1399, 0.3861], ["Ag", "4a", 0, 0.4956, 0.2261], ["Mn", "4a", 0, 0.2039, 0.677], ["Cl", "4a", 0, 0.0636, 0.6298], ["Cl", "4a", 0, 0.2829, 0.0502], ["Cl", "4a", 0, 0.3133, 0.302], ["Cl", "4a", 0, 0.3488, 0.6904], ["Cl", "4a", 0, 0.4924, 0.9117]], "relaxed_in": "r²SCAN+U+rVV10 (U = 1.7 eV on Mn)", "starting_structure": "a calculated one from the Alexandria database"}, "values": {"is_altermagnet": false, "largest_spin_moment_within_a_sphere_μB": 4.51, "best_other_order_less_best_altermagnet_meV_per_magnetic_atom": -0.3}, "ground_state": {"method": "r²SCAN+U+rVV10", "program": "dft", "energy_above_hull_meV_per_atom": 32, "magnetic_order": "antiferromagnetic"}, "notes_on_the_results": {"notes": ["In the calculated order, spins are parallel out to 3.89 Å, and opposed in all of the Mn–Mn pairs at 7.15 Å and in none at 7.78 Å. The real crystal's pattern can be another.", "It isn't an altermagnet, since a translation takes one spin's atoms to the other's, which makes the two spins' bands the same at every k-point. Of the orders that were searched, the best altermagnet lies within 0.5 meV per Mn of it, which is too close to rank. That compares the best order of each sort on the structure and k-points of the search's rougher runs, and so leaves out what each gains by relaxing. The two oppose about the same shares of the near pairs of spins, so a list of orders by those shares may show them as one.", "The remaining notes are on the crystal's structure and ground state.", "The crystal's relaxation moved far from the starting structure.", "The ground state's band edges weren't searched for again with spin–orbit coupling, so its gap with that may be too wide."]}}